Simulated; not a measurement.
{"formula": "NbW2Se2S4", "space_group": "R3m", "property": "orbital make-up of the electronic states", "method": {"name": "r²SCAN+rVV10, with Löwdin's projections of the states", "program": "our DFT code", "known_error": "In our tests on 61 crystals, our DFT code and VASP agreed within 0.05 eV on a centre and 1 point on a share nine times in ten, but another choice of orbitals often changes a share by 10 to 60% of itself, and typically moves a centre by 0.1 eV, or by 0.3 for an early metal's d and 0.7 for a metal's p."}, "notes": ["Our DFT code projects the states on free atoms' orbitals, made orthogonal by Löwdin's method, and our own script averages over energy, so counts and shares are approximate.", "A shell's centre is the mean energy of the middle 80% of its filled states, over all its element's atoms, and its marks are the means around their 10% and 90% points. Its count includes its share of the bonds, so a formally empty shell has one too.", "Energies are from the Fermi level, and states are counted down to −17 eV. A shell may have gaps between its marks, so its centre is a mean and needn't be a level. Weight in a distant band can pull a mark far out, and the centre too.", "Densities of states are of both spins, and are converged to about 5%, except beside narrow peaks and in dips. Those at the Fermi level are averaged over about 0.1 eV, so beside a steep edge they take in its tail.", "The rest of the states lies in shells that aren't named, such as most elements' outer s, or in no orbital, as between the atoms. Most metals' empty p shells aren't projected on, so their neighbours' counts and shares take in part of that weight.", "These states are calculated without spin–orbit coupling, which would split Se 4p and W 5d."], "caution": "The crystal's structure or ground state is in some doubt; see the notes after the results.", "structure": {"cell": {"a": 3.26, "c": 56.889}, "sites": [["Nb", "3a", 0, 0, 0], ["W", "3a", 0, 0, 0.2205], ["W", "3a", 0, 0, 0.7787], ["Se", "3a", 0, 0, 0.3027], ["Se", "3a", 0, 0, 0.3639], ["S", "3a", 0, 0, 0.0851], ["S", "3a", 0, 0, 0.139], ["S", "3a", 0, 0, 0.8602], ["S", "3a", 0, 0, 0.9141]], "relaxed_in": "r²SCAN+rVV10", "starting_structure": "a calculated one from the Alexandria database"}, "values": {"filled_shells": {"Nb 4d": {"electrons_per_atom": 4.2, "centre_eV": -2.83, "lower_mark_eV": null, "upper_mark_eV": -0.6}, "W 5d": {"electrons_per_atom": 4.9, "centre_eV": -3.9, "lower_mark_eV": null, "upper_mark_eV": -1.3}, "Se 4p": {"electrons_per_atom": 4.3, "centre_eV": -2.97, "lower_mark_eV": -5.2, "upper_mark_eV": -0.9}, "S 3p": {"electrons_per_atom": 4.3, "centre_eV": -4.23, "lower_mark_eV": -6.6, "upper_mark_eV": -2.1}}, "states_at_the_fermi_level_per_eV_per_atom": 0.056, "mean_states_per_eV_per_atom_in_ranges_from_the_fermi_level": {"−1.5 to 0 eV": 0.41, "−0.3 to 0 eV": 0.077, "0 to 0.3 eV": 0.18, "0 to 1.5 eV": 0.13}, "shares_at_the_fermi_level_percent": {"Nb 4d": 54, "Se 4p": 20, "W 5d": 13, "S 3p": 7, "the rest": 6}, "states_at_the_fermi_level_per_eV_per_atom_of_its_element": {"Nb 4d": 0.27, "W 5d": 0.034, "Se 4p": 0.05, "S 3p": 0.009}}, "ground_state": {"method": "r²SCAN+rVV10", "program": "our DFT code", "energy_above_hull_meV_per_atom": 56, "magnetic_order": "antiferromagnetic"}, "notes_on_the_results": {"notes": ["Part of Nb 4d lies far down, among the s bands, which pull its lower mark down to −8.5 eV, so that isn't given as a value.", "Part of W 5d lies far down, among the s bands, which pull its lower mark down to −9.4 eV, so that isn't given as a value.", "Within 1.5 eV of the Fermi level the density of states, per eV and atom and averaged over about 0.1 eV, is highest (0.93) at the lower end of that range. Within 1.5 eV of the Fermi level it is lowest (0.013) at +0.80 eV.", "The remaining notes are on the crystal's structure and ground state.", "The crystal's relaxation began in space group P3m1 with 9 atoms in the primitive cell, and didn't keep that symmetry.", "DFT often gives a metal weak moments that the real one lacks, so this one's may not be real.", "Against the structure on which the magnetic orders were first compared, the lowest one's relaxation strains the crystal by up to 5.2% and shifts atoms by up to 0.80 Å.", "The ground state's bands, in r²SCAN+rVV10, touch or overlap only slightly, and that functional can close a real gap.", "Spin–orbit coupling takes the ground state's density of states at the Fermi level from 0.06 to 0.34 per eV per atom.", "The moments vanish in a run with spin–orbit coupling, so the magnetic order that is given may exist only without it."]}, "run_times": {"this_property": ["Our DFT code, r²SCAN+rVV10 single point with density of states (36 atoms, 132 k-points, 480-point k-mesh for the density of states, spin-polarised): 12 min on 16 vCPUs (AMD EPYC)."]}}